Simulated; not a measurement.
{"formula": "RbSbSeS", "space_group": "P-1", "property": "orbital make-up of the electronic states", "method": {"name": "r²SCAN+rVV10, with Löwdin's projections of the states", "program": "our DFT code", "known_error": "In our tests on 61 crystals, our DFT code and VASP agreed within 0.05 eV on a centre and 1 point on a share nine times in ten, but another choice of orbitals often changes a share by 10 to 60% of itself, and typically moves a centre by 0.1 eV, or by 0.3 for an early metal's d and 0.7 for a metal's p."}, "notes": ["Our DFT code projects the states on free atoms' orbitals, made orthogonal by Löwdin's method, and our own script averages over energy, so counts and shares are approximate.", "A shell's centre is the mean energy of the middle 80% of its filled states, over all its element's atoms, and its marks are the means around their 10% and 90% points. Its count includes its share of the bonds, so a formally empty shell has one too.", "Energies are from the valence-band top, and states are counted down to −17 eV. A shell may have gaps between its marks, so its centre is a mean and needn't be a level. Weight in a distant band can pull a mark far out, and the centre too.", "The shares of the highest filled and the lowest empty state are means over any states that are degenerate with them. Those within 0.3 eV can differ, since a flatter band nearby can outweigh that state.", "The rest of the states lies in shells that aren't named, such as most elements' outer s, or in no orbital, as between the atoms. Most metals' empty p shells aren't projected on, so their neighbours' counts and shares take in part of that weight.", "These states are calculated without spin–orbit coupling, which would split Rb 4p, Sb 5p and Se 4p.", "The remaining notes are on the crystal's structure and ground state.", "The gap in r²SCAN+rVV10 is typically 20 to 30% too narrow, by our tests."], "structure": {"cell": {"a": 6.501, "b": 6.821, "c": 7.033, "alpha": 113.93, "beta": 106.69, "gamma": 93.77}, "sites": [["Rb", "2i", 0.1568, 0.3606, 0.2485], ["Sb", "2i", 0.4187, 0.0926, 0.7688], ["Se", "2i", 0.2109, 0.8839, 0.2957], ["S", "2i", 0.3582, 0.7423, 0.7781]], "relaxed_in": "r²SCAN+rVV10", "starting_structure": "a calculated one from the Open Quantum Materials Database"}, "values": {"filled_shells": {"Rb 4p": {"electrons_per_atom": 6.0, "centre_eV": -10.33, "lower_mark_eV": -10.4, "upper_mark_eV": -10.2}, "Sb 5s": {"electrons_per_atom": 1.8, "centre_eV": -8.25, "lower_mark_eV": -13.3, "upper_mark_eV": -1.9}, "Sb 5p": {"electrons_per_atom": 2.6, "centre_eV": null, "lower_mark_eV": null, "upper_mark_eV": -1.2}, "Se 4p": {"electrons_per_atom": 4.7, "centre_eV": -1.69, "lower_mark_eV": -4.6, "upper_mark_eV": -0.4}, "S 3p": {"electrons_per_atom": 4.8, "centre_eV": -2.02, "lower_mark_eV": -4.9, "upper_mark_eV": -0.5}}, "shares_within_0.3_eV_of_the_valence_band_top_percent": {"Se 4p": 44, "S 3p": 31, "Sb 5p": 11, "Sb 5s": 11, "the rest": 3}, "shares_within_0.3_eV_of_the_conduction_band_bottom_percent": {"Sb 5p": 51, "Se 4p": 20, "S 3p": 9, "Sb 5s": 6, "the rest": 14}, "shares_of_the_highest_filled_state_percent": {"Se 4p": 39, "S 3p": 31, "Sb 5s": 16, "Sb 5p": 12, "the rest": 3}, "shares_of_the_lowest_empty_state_percent": {"Sb 5p": 51, "Se 4p": 23, "Sb 5s": 6, "S 3p": 6, "the rest": 14}}, "ground_state": {"method": "r²SCAN+rVV10", "program": "our DFT code", "energy_above_hull_meV_per_atom": 17, "magnetic_order": "none"}, "notes_on_the_results": {"notes": ["Part of Sb 5p lies far down, among the s bands, which pull its lower mark down to −10.7 eV, and can pull its centre too, which comes out at −3.59 eV, so neither is given as a value.", "The highest energy at which Rb 4p holds most of the states is −10.14 eV, and the next band begins 1.10 eV above that."]}, "run_times": {"this_property": ["Our DFT code, r²SCAN+rVV10 single point with density of states (8 atoms, 4×4×4 k-mesh, 9×9×9 k-mesh for the density of states): 22 s on 16 vCPUs (AMD EPYC)."]}}